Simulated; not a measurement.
{"material": "amorphous Cu₅₁La₄₉", "nominal_atomic_percent": {"Cu": 51.0, "La": 49.0}, "how_its_cells_were_made": "The learned potential PET-MAD-S 1.6 cooled 6 melts of about 100 atoms (starting temperature 1300 to 1500 K) at 10 to 11 K/ps, with its pressure corrected to DFT's, to 45% of their starting temperature, and then to 300 K in a few ps. VASP, in r²SCAN at one k-point, without spin, then relaxed each glass's atoms and volume at 0 K. So fast a quench leaves more disorder than a real glass has, and the composition may really crystallise or unmix.", "cell": "Number 3 of 6. One cell's values scatter about the glass's.", "atoms_in_the_cell": {"Cu": 51, "La": 49}, "structure": {"method": "A learned potential's quench, relaxed in r²SCAN by VASP.", "cubic_cell_side_angstrom": 13.462, "positions_angstrom": {"Cu": [[11.78, 4.59, 9.44], [12.44, 1.02, 1.44], [5.17, 10.52, 2.19], [12.91, 10.94, 4.53], [11.57, 12.61, 2.97], [13.32, 5.0, 3.35], [0.53, 12.88, 2.73], [8.2, 7.05, 3.83], [7.76, 4.79, 2.91], [2.72, 12.04, 2.01], [3.73, 5.63, 2.14], [6.0, 8.49, 11.82], [8.4, 0.76, 12.98], [8.06, 1.1, 7.87], [1.82, 2.32, 11.57], [5.82, 6.24, 3.24], [6.41, 4.09, 10.93], [12.89, 10.71, 12.05], [4.77, 12.72, 0.86], [3.14, 1.84, 4.99], [2.51, 0.97, 2.7], [12.04, 6.92, 2.44], [11.39, 5.74, 7.37], [10.34, 0.5, 8.64], [13.05, 4.69, 5.81], [13.09, 2.35, 12.99], [11.44, 9.8, 6.3], [6.78, 0.71, 1.36], [6.73, 3.28, 8.35], [9.48, 9.85, 0.51], [3.55, 5.33, 7.42], [8.57, 12.38, 8.77], [4.59, 3.28, 6.42], [3.77, 11.34, 6.44], [8.77, 4.45, 7.29], [10.24, 10.19, 11.68], [9.47, 10.45, 7.58], [4.35, 8.02, 2.03], [6.57, 8.58, 7.58], [8.86, 10.22, 5.25], [10.94, 4.16, 11.72], [3.69, 7.12, 4.22], [10.64, 1.97, 13.06], [9.62, 6.4, 1.81], [7.0, 6.22, 12.15], [5.8, 5.24, 0.93], [4.13, 12.66, 11.88], [8.76, 8.17, 12.16], [9.29, 12.81, 11.04], [12.8, 0.28, 7.68], [9.59, 5.96, 12.8]], "La": [[13.25, 10.34, 1.63], [6.43, 0.32, 10.37], [7.15, 11.49, 12.9], [8.03, 11.71, 2.73], [8.92, 2.46, 10.38], [6.36, 5.6, 6.1], [2.11, 13.12, 9.78], [1.88, 3.39, 1.13], [7.17, 7.94, 1.12], [10.49, 9.18, 3.13], [3.89, 3.38, 9.58], [11.02, 2.77, 7.03], [4.6, 0.66, 7.46], [6.79, 11.82, 6.6], [7.37, 2.28, 5.49], [1.33, 13.23, 13.24], [4.76, 1.98, 12.99], [11.59, 4.24, 1.12], [11.69, 7.92, 12.95], [4.93, 13.13, 3.76], [2.39, 4.62, 4.79], [3.89, 6.0, 12.49], [0.37, 4.98, 11.49], [10.86, 12.53, 0.01], [0.82, 6.18, 8.22], [1.41, 12.96, 5.61], [12.48, 1.75, 10.37], [5.33, 6.75, 9.51], [0.75, 10.34, 7.48], [1.27, 2.68, 7.69], [11.59, 11.53, 9.48], [10.63, 12.64, 5.8], [3.74, 10.0, 13.26], [10.31, 4.99, 4.42], [9.38, 1.53, 2.59], [13.13, 1.98, 4.05], [6.09, 9.0, 4.7], [5.21, 3.09, 2.87], [11.62, 8.2, 9.39], [7.96, 9.71, 9.91], [1.44, 8.95, 10.76], [4.47, 10.56, 9.52], [9.04, 5.87, 9.9], [1.34, 7.13, 1.62], [8.03, 3.74, 0.14], [9.37, 7.64, 6.64], [13.36, 7.76, 5.1], [2.63, 9.95, 3.84], [3.54, 8.45, 7.05]]}}, "density": {"method": "The volume that VASP's r²SCAN gave after the learned potential's quench.", "known_error": "Against 31 measured amorphous metals it was 3% high on average, and its root-mean-square error in a change was 9%.", "g_per_cm3": 6.84}, "resistivity": {"method": "Calculated by the Kubo–Greenwood formula, in r²SCAN without spin, by our plane-wave PAW DFT code, at 500 eV on a shifted 3×3×3 mesh. The formula's delta function is broadened to a half-width of 0.1 eV at 1/e of its height. The conductivity is averaged over the axes. The structure is VASP's relaxed one, with no thermal motion, so the temperature enters only by the Fermi function. Spin–orbit coupling, localisation beyond the cell, and a real sample's impurities, voids and surfaces are left out.", "known_error": "It narrowly missed our bar on 93 measured amorphous metals with under 40% of Mn, Fe and Co. It was about 10% low on average, and the root-mean-square error of the logarithm was 26% (32% among films), against 53% for one constant. By a split made afterwards, the 71 that are based on transition metals give 21% against 28%, with 83% of clearly different pairs in the right order, where our bar is 85%. All ten that measure over 300 µΩ cm came out at 0.4 to 0.7 of that. Only one of the 93 held nitrogen, and none was a boride or phosphide of an early transition metal.", "at_300_k_microohm_cm": 149.0, "at_other_broadenings_microohm_cm": {"0.05 eV": 159.0, "0.2 eV": 146.0, "0.4 eV": 145.0}, "notes_on_the_results": {"cautions": ["Among the checked alloys that were calculated at 100 to 200 µΩ cm, one constant did as well as this method (22%), so a small difference from another such alloy may not be real."]}}, "density_of_states": {"method": "Our sums over the same levels, in r²SCAN without spin, by our plane-wave PAW DFT code, each broadened by exp(−x²/s²) with s = 0.15 eV, and counting both spins.", "known_error": "It wasn't checked against measurements. A measured Sommerfeld coefficient is larger than the bare one, by the electrons' coupling to vibrations and spins.", "at_the_fermi_level_per_ev_and_atom": 0.86}, "run_times": ["r²SCAN ground state and Kubo–Greenwood sums in our DFT code (100 atoms): 886 s on 16 vCPUs (AMD EPYC)."]}